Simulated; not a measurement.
{"formula": "PbSe", "space_group": "Fm-3m", "property": "spin–orbit splittings at the band edges", "method": {"name": "r²SCAN with spin–orbit coupling", "program": "dft", "known_error": "In our tests on 11 semiconductors with no atom heavier than tellurium, r²SCAN's split-off energies were typically 5% under the measured ones (in Carrier and Wei, arXiv:cond-mat/0403409), while its gaps are usually too narrow, and its spin splittings have had only one test against measurement (Sakano et al., arXiv:1205.3005)."}, "notes": ["The bands, and so the gap, were made self-consistent with spin–orbit coupling, with no atom moved.", "The crystal has an inversion, which with time reversal keeps every level twofold, so no band's spins are split.", "The remaining notes are on the crystal's structure and ground state.", "Without spin–orbit coupling, the gap in r²SCAN+rVV10 of a compound of Pb, Bi or Po can be far wider than the real one, as it is in PbTe and Bi₂Te₃.", "With spin–orbit coupling a gap in r²SCAN+rVV10 is usually too narrow, so it needn't be nearer the real one than the gap without."], "caution": "Some of these results are doubtful; see the notes after them.", "values": {"r²SCAN_gap_without_the_coupling_eV": 0.6, "r²SCAN_gap_with_the_coupling_eV": 0.05, "valence_spin_splitting_meV": 0, "valence_spin_splitting_coefficient_α_eV_Å": 0, "conduction_spin_splitting_meV": 0, "conduction_spin_splitting_coefficient_α_eV_Å": 0}, "measured": ["The measured band gap is 0.145 eV, at 4.2 K, by magneto-optical Landau-level spectroscopy, on a film, taken here to be of the form with space group Fm-3m (Krizman et al., arXiv:1810.10490, 2018).", "A measured gap includes the effects of vibrations and of spin–orbit coupling, which usually narrow it, and an optical one is lower again by the exciton's binding. Where the gap is indirect, a value that isn't said to be direct or indirect may be the lowest direct gap.", "Measured: band gap 0.27 eV (powder, diffuse reflectance).", "Measured: band gap 0.27 eV (halite).", "Measured: band gap 0.27 eV (cubic, 300 K)."], "structure": {"cell": {"a": 6.14}, "sites": [["Pb", "4a", 0, 0, 0], ["Se", "4b", 0.5, 0.5, 0.5]], "relaxed_in": "r²SCAN+rVV10", "starting_structure": "a guess, made by putting other elements into a known structure and scaling its cell"}, "ground_state": {"method": "r²SCAN+rVV10", "program": "dft", "energy_above_hull_meV_per_atom": 0, "magnetic_order": "none"}, "notes_on_the_results": {"notes": ["In so narrow a gap the coupling may have inverted the bands, which this calculation doesn't check.", "Without the coupling, neither edge is a threefold level that lies clear of the other bands, so no split-off energy is given.", "The remaining notes are on the crystal's structure and ground state.", "The crystal's relaxation began in space group R3m with 2 atoms in the primitive cell, and ended within 0.03 Å of the higher symmetry of space group Fm-3m.", "The crystal's strongest bonds, judged by their lengths, formed layers before its relaxation, and now form a three-dimensional network.", "An estimate puts this formula's other structure higher. It rests on a stored DFT result in the DFT code's r²SCAN+rVV10."]}, "run_times": {"this_property": ["r²SCAN single point, 2 runs (2 atoms): 4 s (196 k-points) and 5 s (9×9×9 k-mesh) on 4 vCPUs (AMD EPYC).", "r²SCAN single point with band energies, 2 runs (2 atoms, 7×7×7 k-mesh): 6 s (bands at 8 k-points) and 10 s (bands at 191 k-points) on 4 vCPUs (AMD EPYC).", "r²SCAN+SOC single point with band energies (2 atoms, 6×6×6 k-mesh, with a search for the band edges over many further k-points): 10 s on 4 vCPUs (AMD EPYC).", "Together these used 2.3 vCPU-minutes."]}}